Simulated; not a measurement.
{"formula": "Ra2La2Fe4O11", "space_group": "Cmmm", "property": "refractive index and optical absorption", "method": {"name": "r²SCAN+U by independent particles, moved to HSE06's gap, without excitons, local fields, phonons or spin–orbit coupling", "program": "dft", "known_error": "We have no test on magnets, and in our tests on 54 other crystals with direct gaps over 1.2 eV, it missed the refractive index measured below the gap by 3% on average."}, "notes": ["In a magnet one shift for all transitions is crude, and those within an ion's own shell, which colour many such crystals, are missing. r²SCAN+U misplaces the f levels of La, so the transitions from or to them are unreliable.", "The onsets share the error of HSE06's gap. In our tests on 44 magnetic insulators of 3d metals, HSE06 missed the measured gap, mostly an edge of absorption, by 0.7 eV on average, and was usually too wide.", "The remaining notes are on the crystal's structure and ground state.", "Nearly all the compounds of Ra from which the hull is built are copies of like elements' compounds, so a missing competing phase is likelier than usual.", "In our tests on oxides, the gap in r²SCAN with a U missed measured ones by 0.5 eV on average, and was about as often too wide as too narrow.", "r²SCAN+U can choose the wrong magnetic order, or give one to a crystal that really has none."], "values": {"refractive_index_at_long_wavelengths": 2.21, "electronic_permittivity": 4.87, "refractive_index_at_589_nm": 2.29, "refractive_index_at_589_nm_by_polarisation": {"along a": 2.29, "along b": 2.28, "along c": 2.31}, "birefringence_at_long_wavelengths": 0.018, "birefringence_at_589_nm": 0.022, "abbe_number": 18, "onset_of_direct_absorption_at_1_per_μm_eV": 3.61, "onset_above_band_gap_eV": 0.3, "onset_of_direct_absorption_at_10_per_μm_eV": 3.79, "direct_absorption_at_589_nm_per_μm": 0, "efficiency_of_an_ideal_solar_cell_0.5_μm_thick_by_direct_absorption_percent": 0.7}, "structure": {"cell": {"a": 8.082, "b": 15.778, "c": 3.968}, "sites": [["Ra", "4e", 0.25, 0.25, 0], ["La", "4g", 0.2664, 0, 0], ["Fe", "4j", 0, 0.1271, 0.5], ["Fe", "4j", 0, 0.3777, 0.5], ["O", "2c", 0.5, 0, 0.5], ["O", "4i", 0, 0.0952, 0], ["O", "4i", 0, 0.3828, 0], ["O", "4j", 0, 0.2484, 0.5], ["O", "8q", 0.2395, 0.1057, 0.5]], "relaxed_in": "r²SCAN+U (U = 2.5 eV on Fe)", "starting_structure": "a guess, made by putting other elements into another crystal's structure, with its cell estimated from like compounds, by learned potentials and a fit to DFT's volumes"}, "ground_state": {"method": "r²SCAN+U", "program": "dft", "energy_above_hull_meV_per_atom": 0, "magnetic_order": "antiferromagnetic"}, "notes_on_the_results": {"notes": ["Every transition is moved up by 1.05 eV, which makes the least direct gap 3.61 eV, as in HSE06. The band gap in HSE06 is 3.31 eV, and without phonons nothing is absorbed between the two.", "The transition across r²SCAN+U's least direct gap is weak: its Kane energy 2|p|²/m is 0.24 eV, as a mean over polarisations (0.00 along a, 0.73 along b and 0.00 along c). The first transition at that point whose mean Kane energy is 1 eV or more lies 1.67 eV higher.", "Some polarisation reaches 1 per μm at 3.61 eV, and at 3.73 eV all of them do, a spread of 0.11 eV. By axis, it is first reached at 3.73 eV along a, 3.61 eV along b and 3.71 eV along c.", "Up to 11 eV, the mean ε₂, smoothed by 0.1 eV, has peaks of 6.5 at 5.4 eV and 5.0 at 9.8 eV."]}, "run_times": {"this_property": ["HSE06 single point with band energies (38 atoms, 12 k-points, bands at 3 k-points, spin-polarised): 52 s on 32 vCPUs (Intel Xeon).", "r²SCAN+U single point with independent-particle optics, 2 runs (38 atoms, 75 k-points, spin-polarised): 82 s (1 k-point for the optics, 167 empty bands) and 74 min (218 empty bands, k·p interpolation between the k-points) on 16 vCPUs (Intel Xeon).", "Together these used 21 vCPU-hours."]}}